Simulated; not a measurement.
{"step": "SiH2N(C(CH3)(NCH3))(CH3)* → SiHN(C(CH3)(NCH3))(CH3)* + H*", "face": "MnP-type RhSi(011)", "about": "Part of a network of reactions for the thermal atomic layer deposition of RhSi on itself. The slab was cut from the crystal at rev-vdW-DF2's lattice (a = 5.570, b = 3.107, c = 6.393 Å), and is 7.0 Å thick, with its lowest 50% of atoms held and Si outermost. In rev-vdW-DF2 it had the lowest surface energy of 38 endings of 9 low-index faces that aren't polar, each in its smallest cell, at chemical potentials midway between those of the film's equilibria with its two neighbouring solids. In rev-vdW-DF2's tests of this slab with Cl, CO and an adatom, a finer k-mesh than the energies' moved an energy of adsorption by up to 0.02 eV (1.2%), and more held layers by 0.05 eV (3.8%), where the percentages are of those energies' mean size. The film is taken to be this form of the crystal, though it may grow in another, or be amorphous.", "method": "Plane-wave PAW DFT in our DFT code. rev-vdW-DF2 made the structures and vibrations, from starts that learned potentials proposed, and r²SCAN+rVV10, optB88-vdW and RPBE are single points on those structures. optB88-vdW is close kin to rev-vdW-DF2, so their agreement shows little, and RPBE has no dispersion, so it binds large fragments too weakly. A star marks what is adsorbed. Each fragment is alone in its cell on a clean face, where a film that grows is crowded and rough. Energies are electronic, with no zero-point energy unless they say so. The slab is Rh48Si48, with its lowest 48 atoms held, in a cell of 1.58 nm² by 25 Å, with a dipole correction. Its k-mesh is 2×2 shifted for structures and 2×2 shifted for energies, which are extrapolated from a Gaussian smearing of 0.2 eV. Each energy had a search for lower electronic states. rev-vdW-DF2's also tested for a magnet, and the other methods have spin only where it found one. Wavenumbers are with the slab held still, so by the reduced mass the stretch of a bond to one of its atoms is too low, by up to about half where that atom is much the lighter. Reactants and products are each at their lowest found, and apart, from runs that aren't among those timed here. Atoms count as bonded within 1.22 times the sum of their covalent radii plus 0.1 Å, and hollows of different stacking aren't told apart.", "search": "The learned potential PET-MAD began 18 scans and 40 guesses with the bonds half made, and refined the lowest, which it also tried at 24 other places. Another learned potential climbed from 32 copies of the lowest tops. DFT tried 2 of the lowest paths, and a lower one may exist. Moves between sites and conformers are taken to be faster than the step. One calculator jumped between all these structures, which is the likely cause of any warning on its trajectory's energy.", "known_errors": ["Against 15 barriers of small molecules on Ru, Rh, Ir and NiAl, derived from measurements (three are those of functionals that match molecular beams, one of them RPBE), the mean absolute error was 0.41 eV (46% of the mean size) in rev-vdW-DF2, 0.50 (55%) in r²SCAN+rVV10, 0.35 (39%) in optB88-vdW and 0.16 (18%) in RPBE. On average rev-vdW-DF2 put the 7 from the gas 0.56 eV (77%) too low, the 5 splittings on the surface 0.29 eV (31%) too low and the 3 recombinations 0.28 eV (22%) too high. In rev-vdW-DF2, 29 differences between them of over 0.2 eV (0.87 on average) were 58% off, and 86% had the right sign. So rev-vdW-DF2 missed our pass mark (0.2 eV and 25%, with differences under 50% off and 85% right in sign). RPBE met it. Trends between faces are barely tested. No measured case had a halogen, a precursor or a large ligand, or was on Mo or a silicide.", "A random 162 steps were searched again on PET-MAD alone, about three times as hard and from another seed. In rev-vdW-DF2 its top was over 0.1 eV lower (about 14% of a typical barrier) in 24, and that much higher in 11. Only 10 of the lower ones were converged saddles that lead to the products, and those were at most 0.5 eV lower.", "As a test of the program alone, VASP made r²SCAN+rVV10 single points on the same structures for 1099 steps of smaller fragments without spin. Its barriers differed from our DFT code's by a mean 0.004 eV (0.6% of their mean size), and by at most 0.03."], "outcome": "The top is a saddle that was converged on DFT's forces, with a negative curvature along its mode. DFT relaxations from its two sides gave the structures before and after it. Those could stop at 0.05 eV/Å, so either may be a shelf and no true minimum.", "top_above_the_reactants_eV": {"rev-vdW-DF2": 0.27, "r²SCAN+rVV10": 0.35, "optB88-vdW": 0.19, "RPBE": 0.2, "range": "0.16 eV, 63% of their mean size (0.16 eV without RPBE)"}, "reaction_energy_eV": {"rev-vdW-DF2": -0.17, "r²SCAN+rVV10": -0.17, "optB88-vdW": -0.26, "RPBE": -0.16, "range": "0.10 eV, 53% of their mean size (0.09 eV without RPBE)", "signs": "agree"}, "rates": {"about": "By transition-state theory, at kT/h over the highest in free energy of the top and the two sides, with no tunnelling, diffusion or count of equivalent paths. Where two fragments meet, a constant is per site, and is to be multiplied by both coverages. The adsorbate's atoms vibrate harmonically on a rigid slab, with imaginary modes and those under 50 cm⁻¹ raised to that, which understates the entropy of what is loosely bound.", "°C": [200, 300, 400], "forward": {"rev-vdW-DF2_zero_point_change_to_the_top_eV": -0.04, "rev-vdW-DF2_prefactor_over_the_top_at_300_°C_per_s": "1.1e+13", "log10_rate_constant_per_s": {"rev-vdW-DF2": [10.6, 11.0, 11.4], "r²SCAN+rVV10": [9.6, 10.3, 10.7], "optB88-vdW": [11.3, 11.7, 11.9], "RPBE": [11.2, 11.6, 11.8], "range": [1.7, 1.4, 1.2], "range_without_RPBE": [1.7, 1.4, 1.2]}}, "backward": {"rev-vdW-DF2_zero_point_change_to_the_top_eV": -0.05, "rev-vdW-DF2_prefactor_over_the_top_at_300_°C_per_s": "1.6e+13", "log10_rate_constant_per_s": {"rev-vdW-DF2": [9.1, 9.9, 10.4], "r²SCAN+rVV10": [8.2, 9.1, 9.7], "optB88-vdW": [8.9, 9.7, 10.2], "RPBE": [9.9, 10.5, 10.9], "range": [1.7, 1.4, 1.2], "range_without_RPBE": [0.9, 0.8, 0.7]}}}, "in_rev-vdW-DF2": {"apart": {"SiH2N(C(CH3)(NCH3))(CH3)*": "N to 1 Si; Si to 2 Rh and 2 Si; H to 1 Rh", "SiHN(C(CH3)(NCH3))(CH3)*": "N to 1 Si; Si to 2 Rh", "H*": "H to 1 Si"}, "along_the_path": {"before": {"eV_against_the_top_on_the_structures_mesh": -0.25, "parting_Si16–H18_Å": 1.76, "bonded": "N to 1 Si; Si to 2 Rh and 2 Si; H to 1 Rh"}, "top": {"eV_against_the_top_on_the_structures_mesh": 0.0, "parting_Si16–H18_Å": 3.51, "bonded": "N to 1 Si; Si to 2 Rh and 2 Si; H to 1 Si"}, "after": {"eV_against_the_top_on_the_structures_mesh": -0.38, "parting_Si16–H18_Å": 4.12, "bonded": "N to 1 Si; Si to 2 Rh and 2 Si; H to 1 Si"}}, "at_the_top": {"bonds_to_the_slab_Å": {"N5–Si(s)": [1.85], "Si16–Rh(s)": [2.32, 2.4], "Si16–Si(s)": [2.82, 2.84], "H18–Si(s)": [1.56]}, "own_bonds_Å": {"C1–N5": 1.47, "N5–C6": 1.34, "C6–C7": 1.5, "C6–N11": 1.34, "N11–C12": 1.47, "N11–Si16": 1.85, "Si16–H17": 1.5}, "bader_charge_e": -0.34, "bader_charges_e": {"C1": 0.3, "N5": -1.39, "C6": 1.03, "C7": 0.02, "N11": -1.38, "C12": 0.33, "Si16": 1.69}, "work_function_eV": {"clean": 4.84, "with_it": 3.65}, "d_band_centre_of_the_bonded_atoms_when_clean_eV": -2.06, "largest_move_of_a_slab_atom_Å": 0.34, "wavenumbers_cm-1": "480i 41 60 67 78 119 156 185 212 216 254 275 294 320 379 407 439 494 530 570 598 655 824 857 969 1004 1025 1085 1093 1116 1148 1155 1350 1372 1390 1413 1423 1433 1438 1446 1457 1465 1519 1759 2046 2917 2934 2955 2977 2993 3005 3011 3034 3096", "structure_Å": "C1 0.00 0.00 2.49; H2 0.24 0.46 3.46; H3 0.68 0.43 1.73; H4 0.18 -1.09 2.52; N5 -1.38 0.31 2.08; C6 -2.38 0.19 2.95; C7 -2.18 -0.52 4.26; H8 -2.40 0.13 5.11; H9 -1.17 -0.92 4.36; H10 -2.88 -1.37 4.32; N11 -3.60 0.68 2.68; C12 -4.72 0.35 3.57; H13 -4.90 -0.73 3.60; H14 -4.54 0.72 4.60; H15 -5.63 0.83 3.19; Si16 -4.09 1.68 1.19; H17 -5.08 2.53 1.93; H18 -1.34 3.85 1.41; Si(s) -1.61 0.64 0.26; Si(s) -4.57 2.54 -1.45; Rh(s) -4.01 0.30 -0.67; Rh(s) -2.50 2.81 -0.21; Si(s) -0.41 4.03 0.17"}}, "run_times": ["a search for a fragment's poses with the learned potential PET-MAD (114 atoms): 841 s on 16 vCPUs (AMD EPYC).", "a search for a step's saddles with the learned potential PET-MAD (114 atoms): 1,228 s on 16 vCPUs (Intel Xeon).", "rev-vdW-DF2 search for a saddle and its ends in our DFT code, with the learned potential PET-MAD choosing the steps (114 atoms): 7,819 s on 16 vCPUs (Intel Xeon).", "rev-vdW-DF2 relaxation of a slab in our DFT code (96 atoms): 34 s on 16 vCPUs (AMD EPYC).", "rev-vdW-DF2 single point on a slab in our DFT code, with a search for lower electronic states, 3 runs (96 to 114 atoms): 30 to 476 s each on 16 vCPUs (AMD EPYC, Intel Xeon).", "r²SCAN+rVV10 single point on a slab in our DFT code, with a search for lower electronic states, 2 runs (96 to 114 atoms): 138 to 142 s each on 16 vCPUs (AMD EPYC).", "optB88-vdW single point on a slab in our DFT code, with a search for lower electronic states, 2 runs (96 to 114 atoms): 26 to 71 s each on 16 vCPUs (AMD EPYC, Intel Xeon).", "RPBE single point on a slab in our DFT code, with a search for lower electronic states, 2 runs (96 to 114 atoms): 19 to 94 s each on 16 vCPUs (AMD EPYC, Intel Xeon).", "searches for saddles and their ends with a learned potential, and not DFT (114 atoms): 18 s on one shared H100.", "rev-vdW-DF2 force constants of an adsorbate by finite differences in our DFT code, 3 runs (114 atoms): 876 to 2,640 s each on 16 vCPUs (AMD EPYC, Intel Xeon)."]}